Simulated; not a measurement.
{"formula": "Ti5Co4Ir", "space_group": "P4/mmm", "property": "magnetic ground state among collinear orders", "method": {"name": "r²SCAN", "program": "dft", "known_error": "On metals of V to Ni other than oxides and halides in our tests, it told rightly whether a magnet has a net moment or is an antiferromagnet in 82 of 96, made strong magnets' net moments 14% too large on average, and gave moments to 13 of 22 that have no magnetic order. Its competing phases and elements may have used any of our builds. Put on one zero, their energies agreed within 0.13 meV per atom in nine of ten, but about one magnetic run in fifty ended in another state."}, "notes": ["The moments are spins alone, and a site's is that within a sphere whose radius is about 0.4 of its atom's shortest bond.", "A label such as Ti1 counts that element's sites, in the structure's order.", "The values with spin–orbit coupling rest on a further run, with no atom moved and the spins started along c. All the others leave it out.", "r²SCAN puts the magnetic metals Cr, Fe and Co too low in energy beside many of their compounds, so one that has been made can seem unstable, most of all where that element is among its competing phases.", "Plain r²SCAN's moments in the antiferromagnetic metals that we tested were about right where the measured ones are large, but 1 to 2 μB too high where those are about 2 μB or less. Plain r²SCAN also gives moments, small or large, to many metals that have no magnetic order."], "caution": "Some of these results are doubtful; see the notes after them.", "structure": {"cell": {"a": 2.997, "c": 15.217}, "sites": [["Ti", "1a", 0, 0, 0], ["Ti", "2g", 0, 0, 0.196], ["Ti", "2g", 0, 0, 0.3916], ["Co", "2h", 0.5, 0.5, 0.0973], ["Co", "2h", 0.5, 0.5, 0.2954], ["Ir", "1d", 0.5, 0.5, 0.5]], "relaxed_in": "r²SCAN", "starting_structure": "a calculated one from the Alexandria database"}, "values": {"magnetic_order": "antiferromagnetic", "kind_of_order_is_decided_in_this_method": false, "net_moment_μB_per_formula_unit": 0.0, "site_moments_μB": {"Ti1": [0.27, -0.27], "Ti2": [0.24, -0.24], "Ti3": [0.09, -0.09], "Co1": [1.4, -1.4], "Co2": [1.51, -1.51]}, "with_spin_orbit": {"sizes_of_spin_moments_μB": {"Ti": {"from": 0.09, "to": 0.26}, "Co": {"from": 1.4, "to": 1.51}}}, "without_it_on_the_same_k_points": {"sizes_of_spin_moments_μB": {"Ti": {"from": 0.09, "to": 0.26}, "Co": {"from": 1.4, "to": 1.51}}}, "list_of_orders": [{"order": "the ground state's order (spins opposed in none of the Co1–Co1 pairs at 2.97 Å, none at 3.00 Å, none of the Co1–Co2 pairs at 3.00 Å and all of the Co2–Co2 pairs at 6.18 Å)", "energy_meV_per_magnetic_atom": -0.2}, {"order": "parallel spins", "energy_meV_per_magnetic_atom": 0}, {"order": "spins opposed in all of the Co1–Co1 pairs at 2.97 Å, none at 3.00 Å, none of the Co1–Co2 pairs at 3.00 Å and all of the Co2–Co2 pairs at 6.18 Å", "energy_meV_per_magnetic_atom": 19.6}]}, "ground_state": {"method": "r²SCAN", "program": "dft", "energy_above_hull_meV_per_atom": 14}, "notes_on_the_results": {"notes": ["By their coarse meshes of k-points, the list's energies can be several meV off.", "The magnetic order is undecided, since the lowest states are too close to rank with confidence. One of them has a net moment of 4.3 μB per formula unit, and the values are for another. Spins are parallel out to 5.99 Å, and opposed in all of the Co2–Co2 pairs at 6.23 Å and in none of the Co1–Co1 pairs at 6.69 Å.", "This is the lowest state found from 28 collinear starts. The list's distances and energies, per Co, are from rougher runs with fewer k-points, on the structure relaxed from parallel spins. With the two compared states relaxed and with the full k-points, this state lies 0.9 meV per Co below parallel spins. The list leaves out further states, from +20 up."]}}